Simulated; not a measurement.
{"formula": "HfZr2Ni2Pd2Sb4", "space_group": "Pm", "property": "relaxed structure and formation energy", "method": {"name": "r²SCAN", "program": "dft", "known_error": "On compounds other than oxides and halides in our tests, it missed measured formation enthalpies by 0.06 eV per atom and volumes by 1.6% on average. Its competing phases and elements may have used any of our builds. Put on one zero, their energies agreed within 0.13 meV per atom in nine of ten, but about one magnetic run in fifty ended in another state."}, "notes": ["The values with spin–orbit coupling rest on a further run, with no atom moved. All the others leave it out.", "The hull is built from a list of measured and predicted phases of these elements, in the same method. Most of those were relaxed by a learned potential and then loosely by DFT, which in a few left the potential's cell as it was.", "In our tests the cohesive energies of 22 transition metals missed by 0.4 eV per atom on average, and a compound carries its elements' errors in proportion.", "The states at the Fermi level are averaged over about 0.1 eV.", "A label such as Zr1 counts that element's sites, in the structure's order.", "Our list of phases has no other structure of this formula, so none was compared."], "structure": {"cell": {"a": 6.906, "b": 4.136, "c": 7.675, "beta": 90.12}, "sites": [["Hf", "1a", 0, 0, 0], ["Zr", "1b", 0.0639, 0.5, 0.5877], ["Zr", "1b", 0.5406, 0.5, 0.4967], ["Ni", "1a", 0.9191, 0, 0.3491], ["Ni", "1b", 0.1368, 0.5, 0.2335], ["Pd", "1a", 0.3651, 0, 0.7233], ["Pd", "1b", 0.6812, 0.5, 0.8631], ["Sb", "1a", 0.2864, 0, 0.3673], ["Sb", "1a", 0.7799, 0, 0.6642], ["Sb", "1b", 0.2883, 0.5, 0.929], ["Sb", "1b", 0.7659, 0.5, 0.194]], "relaxed_in": "r²SCAN", "before_relaxation": {"source": "a calculated one from the Open Quantum Materials Database", "space_group": "Pm", "cell": {"a": 6.883, "b": 4.135, "c": 7.774, "beta": 90.29}, "sites": [["Hf", "1a", 0, 0, 0], ["Zr", "1b", 0.0698, 0.5, 0.596], ["Zr", "1b", 0.5454, 0.5, 0.4971], ["Ni", "1a", 0.9135, 0, 0.3502], ["Ni", "1b", 0.1363, 0.5, 0.2362], ["Pd", "1a", 0.3696, 0, 0.7295], ["Pd", "1b", 0.686, 0.5, 0.8643], ["Sb", "1a", 0.2868, 0, 0.3719], ["Sb", "1a", 0.7831, 0, 0.6643], ["Sb", "1b", 0.2941, 0.5, 0.9371], ["Sb", "1b", 0.7607, 0.5, 0.1931]]}}, "values": {"formation_energy_eV_per_atom": -0.64, "energy_above_hull_meV_per_atom": 121, "cohesive_energy_eV_per_atom": 4.77, "band_gap_eV": 0.0, "states_at_fermi_level_per_eV_per_atom": 0.27, "unenhanced_sommerfeld_coefficient_mJ_per_K2_per_mol_of_atoms": 0.64, "density_g_per_cm3": 8.92, "volume_Å3_per_atom": 19.93, "magnetic_order": "none", "formation_energy_with_spin_orbit_eV_per_atom": -0.637, "band_gap_with_spin_orbit_eV": 0.0, "states_at_fermi_level_with_spin_orbit_per_eV_per_atom": 0.27, "dimensions_of_bonding": 3, "is_polar": true, "nearest_neighbours_Å": {"Ni–Sb": 2.53, "Pd–Sb": 2.6, "Hf–Ni": 2.74, "Zr–Ni": 2.77, "Zr–Sb": 2.8}, "neighbours": {"Hf": "3 Ni (1 at 2.74 and 2 at 2.89 Å), 5 Sb (2 at 2.92, 1 at 2.99 and 2 at 3.02 Å) and 3 Pd (2 at 3.20 and 1 at 3.30 Å)", "Zr1": "3 Ni (1 at 2.77 and 2 at 2.94 Å), 5 Sb (2 at 2.91, 1 at 3.04 and 2 at 3.08 Å), 3 Pd (2 at 3.11 and 1 at 3.39 Å) and 2 Zr at 3.37 and 3.68 Å [1 more Sb at 3.65 Å]", "Zr2": "5 Sb (1 at 2.80, 2 at 2.89 and 2 at 2.94 Å), 3 Pd (2 at 2.96 and 1 at 2.97 Å), 2 Zr at 3.37 and 3.68 Å and 3 Ni (1 at 3.44 and 2 at 3.52 Å)", "Ni1": "4 Sb (1 at 2.54, 1 at 2.60 and 2 at 2.61 Å), 2 Ni at 2.71 Å, 1 Hf at 2.74 Å and 2 Zr at 2.94 Å", "Ni2": "4 Sb (2 at 2.53, 1 at 2.56 and 1 at 2.58 Å), 2 Ni at 2.71 Å, 1 Zr at 2.77 Å and 2 Hf at 2.89 Å", "Pd1": "4 Sb (2 at 2.66, 1 at 2.79 and 1 at 2.90 Å), 4 Zr (2 at 2.96 and 2 at 3.11 Å), 2 Pd at 3.19 Å and 1 Hf at 3.30 Å", "Pd2": "4 Sb (1 at 2.60, 2 at 2.66 and 1 at 2.76 Å), 2 Zr at 2.97 and 3.39 Å, 2 Pd at 3.19 Å and 2 Hf at 3.20 Å", "Sb1": "3 Ni (2 at 2.53 and 1 at 2.54 Å), 1 Pd at 2.79 Å and 4 Zr (2 at 2.89 and 2 at 3.08 Å)", "Sb2": "1 Ni at 2.60 Å, 3 Pd (2 at 2.66 and 1 at 2.90 Å), 4 Zr (2 at 2.91 and 2 at 2.94 Å) and 1 Hf at 2.99 Å", "Sb3": "1 Ni at 2.56 Å, 3 Pd (2 at 2.66 and 1 at 2.76 Å), 2 Hf at 2.92 Å and 1 Zr at 3.04 Å", "Sb4": "3 Ni (1 at 2.58 and 2 at 2.61 Å), 1 Pd at 2.60 Å, 1 Zr at 2.80 Å and 2 Hf at 3.02 Å"}, "shortest_distances_of_other_pairs_Å": {"Hf–Zr": 3.81, "Sb–Sb": 3.87}, "lowest_mixture_of_other_formulas": [{"formula": "Zr3Pd4Sb4", "space_group": "I-42m", "share_of_atoms": 0.5, "formation_energy_eV_per_atom": -0.832, "structure_is_from": "OQMD"}, {"formula": "Hf3Ni4Sb4", "space_group": "I-42m", "share_of_atoms": 0.333, "formation_energy_eV_per_atom": -0.67, "structure_is_from": "OQMD"}, {"formula": "Zr3Ni4Sb4", "space_group": "I-42m", "share_of_atoms": 0.167, "formation_energy_eV_per_atom": -0.731, "structure_is_from": "OQMD"}], "energy_above_that_mixture_meV_per_atom": 121}, "notes_on_the_results": {"notes": ["DFT reaches this structure both by itself and after a learned potential has taken the relaxation's first steps. No distortion of lower symmetry was looked for, except any that an order of spins or orbitals brings, so the crystal may be unstable against one.", "The formation energy is relative to hcp Hf, ω-Zr (lower in r²SCAN than its usual form), ferromagnetic fcc Ni, fcc Pd (ferromagnetic in r²SCAN, unlike the real metal; the moments lower that metal by about 10 meV per Pd atom) and rhombohedral Sb.", "No lower state came from starting with parallel or opposed spins."]}, "run_times": {"relaxation_and_ground_state": ["The learned potential PET-OMat, first guess at the structure, which DFT may not use (11 atoms): 9 s on 4 vCPUs (Intel Xeon).", "r²SCAN single point, 5 runs (11 atoms): from 26 s (168 k-points, light settings) to 38 s (48 k-points, spin-polarised) on 4 vCPUs (AMD EPYC), summing to 2.6 min.", "r²SCAN single point, 9 runs: from 16 s (11 atoms, 168 k-points, spin-polarised, light settings) to 40 s (22 atoms, 84 k-points, spin-polarised, light settings) on 16 vCPUs (AMD EPYC), summing to 4.2 min.", "r²SCAN relaxation, 2 runs (11 atoms): 14 s (72 k-points, 5 steps) and 41 s (180 k-points, 8 steps) on 16 vCPUs (AMD EPYC).", "r²SCAN single point with band energies (11 atoms, 210 k-points, bands at 294 k-points): 43 s on 16 vCPUs (AMD EPYC).", "r²SCAN single point with density of states (11 atoms, 105 k-points, 840-point k-mesh for the density of states): 22 s on 16 vCPUs (AMD EPYC).", "r²SCAN+SOC single point with density of states (11 atoms, 105 k-points, 840-point k-mesh for the density of states): 99 s on 16 vCPUs (AMD EPYC).", "Together these used 2.3 vCPU-hours."]}}